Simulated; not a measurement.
{"formula": "KPdF3", "space_group": "Pm-3m", "property": "a calculation that gave no result", "of": {"calculation": "a fit to the energies of spin orders", "settings": {"transition": "Néel"}}, "method": {"name": "a fit to the energies of spin orders, for the crystal as relaxed in r²SCAN", "program": "The DFT code for the ground state"}, "notes": ["The remaining notes are on the crystal's structure and ground state.", "A real form can lie above another if it is made at high pressure or temperature. DFT can also misrank two forms, as r²SCAN puts rutile above anatase, and hcp Co above bcc.", "r²SCAN can choose the wrong magnetic order, or give one to a crystal that really has none."], "caution": "The crystal's structure or ground state is in some doubt; see the notes after the results.", "structure": {"cell": {"a": 4.265}, "sites": [["K", "1a", 0, 0, 0], ["Pd", "1b", 0.5, 0.5, 0.5], ["F", "3c", 0, 0.5, 0.5]], "relaxed_in": "r²SCAN", "starting_structure": "a calculated one from the Materials Project"}, "ground_state": {"method": "r²SCAN", "program": "dft", "energy_above_hull_meV_per_atom": 7, "magnetic_order": "antiferromagnetic"}, "notes_on_the_results": {"notes": ["The calculation in r²SCAN gave no ordering temperature. The couplings were to be fitted to the energies of collinear orders. 14 runs were made, in cells of up to 20 atoms, of which 7 are left out, for moments that changed their sizes or directions. The k-meshes have 32 to 64 points. That leaves too few to fix the couplings, so there are no values. Spins that turn over or change size with their order don't follow a Heisenberg model.", "The remaining notes are on the crystal's structure and ground state.", "The crystal lies 7 meV per atom above another structure of this formula, one from our own calculations in space group Pnma.", "Without a U, the gap in r²SCAN of a compound with moments on an open d shell can be several times too narrow."]}, "run_times": {"this_calculation": ["r²SCAN single point, 22 runs (spin-polarised): from 6 s (10 atoms, 4×4×4 k-mesh) to 17 s (20 atoms, 36 k-points) on 4 vCPUs (AMD EPYC), summing to 3.9 min."]}}